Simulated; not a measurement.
{"formula": "Tm2Te5O13", "space_group": "P-1", "property": "orbital make-up of the electronic states", "method": {"name": "r²SCAN+rVV10, with Löwdin's projections of the states", "program": "our DFT code", "known_error": "In our tests on 61 crystals, our DFT code and VASP agreed within 0.05 eV on a centre and 1 point on a share nine times in ten, but another choice of orbitals often changes a share by 10 to 60% of itself, and typically moves a centre by 0.1 eV, or by 0.3 for an early metal's d and 0.7 for a metal's p."}, "notes": ["Our DFT code projects the states on free atoms' orbitals, made orthogonal by Löwdin's method, and our own script averages over energy, so counts and shares are approximate.", "A shell's centre is the mean energy of the middle 80% of its filled states, over all its element's atoms, and its marks are the means around their 10% and 90% points. Its count includes its share of the bonds, so a formally empty shell has one too.", "What a shell has below the lowest energy that is counted, as in the 2s bands of N, O and F, is left out, so its count can be short.", "Energies are from the valence-band top, and states are counted down to −12 eV, or −17 for Te 5s. A shell may have gaps between its marks, so its centre is a mean and needn't be a level. Weight in a distant band can pull a mark far out, and the centre too.", "The shares of the highest filled and the lowest empty state are means over any states that are degenerate with them. Those within 0.3 eV can differ, since a flatter band nearby can outweigh that state.", "The rest of the states lies in shells that aren't named, such as most elements' outer s, or in no orbital, as between the atoms. Most metals' empty p shells aren't projected on, so their neighbours' counts and shares take in part of that weight.", "The d shell of Tm is wide enough to take in part of the neighbours' states, so its weight in the filled states can be too high.", "These states are calculated without spin–orbit coupling, which would split Te 5p.", "The remaining notes are on the crystal's structure and ground state.", "Tm is calculated as trivalent, with its 4f electrons held in the core, so their moment and levels are left out. Its PAW file is pslibrary's, regenerated with an added f projector that was set by agreement with VASP.", "Tm's empty 4f level may really lie below the conduction band, and narrow the gap.", "The gap in r²SCAN+rVV10 is usually too narrow, unless a real 4f level lies inside it.", "The ground state's values with spin–orbit coupling are our DFT code's without it, plus the changes that VASP finds in r²SCAN, since our DFT code can't add it with our PAW files that hold 4f electrons in the core."], "values": {"filled_shells": {"Tm 5d": {"electrons_per_atom": 1.2, "centre_eV": -3.43, "lower_mark_eV": -6.3, "upper_mark_eV": -1.4}, "Te 5s": {"electrons_per_atom": 1.4, "centre_eV": -8.06, "lower_mark_eV": -10.7, "upper_mark_eV": -0.8}, "Te 5p": {"electrons_per_atom": 1.9, "centre_eV": -4.31, "lower_mark_eV": -6.4, "upper_mark_eV": -1.1}, "O 2p": {"electrons_per_atom": 5.0, "centre_eV": -2.74, "lower_mark_eV": -6.1, "upper_mark_eV": -1.0}}, "shares_within_0.3_eV_of_the_valence_band_top_percent": {"O 2p": 63, "Te 5p": 18, "Te 5s": 15, "Tm 5d": 2, "the rest": 3}, "shares_within_0.3_eV_of_the_conduction_band_bottom_percent": {"Te 5p": 62, "O 2p": 18, "Tm 5d": 4, "Te 5s": 1, "the rest": 16}, "shares_of_the_highest_filled_state_percent": {"O 2p": 66, "Te 5p": 16, "Te 5s": 15, "Tm 5d": 1, "the rest": 3}, "shares_of_the_lowest_empty_state_percent": {"Te 5p": 63, "O 2p": 16, "Tm 5d": 4, "Te 5s": 1, "the rest": 16}}, "structure": {"cell": {"a": 6.841, "b": 8.54, "c": 10.423, "alpha": 88.52, "beta": 86.6, "gamma": 74.87}, "sites": [["Tm", "2i", 0.0011, 0.2631, 0.2625], ["Tm", "2i", 0.4484, 0.4698, 0.3195], ["Te", "2i", 0.1272, 0.3481, 0.6048], ["Te", "2i", 0.1579, 0.8053, 0.1358], ["Te", "2i", 0.2724, 0.3962, 0.981], ["Te", "2i", 0.2915, 0.8803, 0.4704], ["Te", "2i", 0.4357, 0.9051, 0.8029], ["O", "2i", 0.0421, 0.3511, 0.065], ["O", "2i", 0.0579, 0.82, 0.5354], ["O", "2i", 0.0638, 0.2682, 0.7803], ["O", "2i", 0.0649, 0.0179, 0.1939], ["O", "2i", 0.1261, 0.4915, 0.3962], ["O", "2i", 0.2347, 0.4993, 0.6841], ["O", "2i", 0.3119, 0.7351, 0.7901], ["O", "2i", 0.3288, 0.2259, 0.2783], ["O", "2i", 0.3357, 0.7379, 0.2692], ["O", "2i", 0.337, 0.5132, 0.1156], ["O", "2i", 0.3442, 0.9851, 0.6232], ["O", "2i", 0.4592, 0.1919, 0.0172], ["O", "2i", 0.4675, 0.6715, 0.4984]], "relaxed_in": "r²SCAN+rVV10", "starting_structure": "a measured one from the Crystallography Open Database"}, "ground_state": {"method": "r²SCAN+rVV10", "program": "our DFT code", "energy_above_hull_meV_per_atom": 3, "magnetic_order_without_4f_moments": "none"}, "run_times": {"this_property": ["Our DFT code, r²SCAN+rVV10 single point with density of states (40 atoms, 36 k-points, 378-point k-mesh for the density of states): 3.8 min on 16 vCPUs (AMD EPYC)."]}}